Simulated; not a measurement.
{"formula": "MnAu3Zn4", "space_group": "C2/m", "property": "relaxed structure and formation energy", "method": {"name": "r²SCAN", "program": "our DFT code", "known_error": "On magnetic metals in our tests, it missed measured formation enthalpies by 0.08 eV per atom and volumes by 2% on average. Its competing phases and elements may have used any of our builds. Put on one zero, their energies agreed within 0.13 meV per atom in nine of ten, but about one magnetic run in fifty ended in another state."}, "notes": ["A learned potential took the relaxation's first steps, and DFT finished it. No distortion of lower symmetry was looked for, except any that an order of spins or orbitals brings, so the crystal may be unstable against one.", "The values with spin–orbit coupling rest on a further run, with no atom moved and the spins started along c. All the others leave it out. In our tests on six compounds, our DFT code and VASP differed by 0.01 eV per atom on average in the coupling's effect on the formation energy.", "The hull is built from a list of measured and predicted phases of these elements, in the same method. Most of those were relaxed by a learned potential and then loosely by DFT, which in a few left the potential's cell as it was.", "In our tests the cohesive energies of 22 transition metals missed by 0.4 eV per atom on average, and a compound carries its elements' errors in proportion.", "The states at the Fermi level are averaged over about 0.1 eV.", "A label such as Au1 counts that element's sites, in the structure's order.", "The formation energy is relative to antiferromagnetic δ-Mn (lower in r²SCAN than its usual form), fcc Au and hcp Zn.", "Our list of phases has no other structure of this formula, so none was compared.", "r²SCAN can give a metal moments that are too large, or that the real one lacks, and can choose the wrong order."], "values": {"formation_energy_eV_per_atom": -0.158, "energy_above_hull_meV_per_atom": 76, "cohesive_energy_eV_per_atom": 2.58, "band_gap_eV": 0.0, "states_at_fermi_level_per_eV_per_atom": 0.27, "unenhanced_sommerfeld_coefficient_mJ_per_K2_per_mol_of_atoms": 0.64, "density_g_per_cm3": 12.07, "volume_Å3_per_atom": 15.61, "magnetic_order": "antiferromagnetic", "kind_of_order_is_decided_in_this_method": true, "net_moment_μB_per_formula_unit": 0.0, "formation_energy_with_spin_orbit_eV_per_atom": -0.169, "band_gap_with_spin_orbit_eV": 0.0, "states_at_fermi_level_with_spin_orbit_per_eV_per_atom": 0.27, "dimensions_of_bonding": 3, "is_polar": false, "nearest_neighbours_Å": {"Mn–Zn": 2.68, "Au–Zn": 2.69}, "neighbours": {"Mn": "6 Zn (2 at 2.68 and 4 at 2.72 Å), 4 Au at 2.85 Å and 2 Mn at 2.94 Å [cuboctahedron]", "Au1": "6 Zn (4 at 2.74 and 2 at 2.76 Å), 4 Mn at 2.85 Å and 2 Au at 2.94 Å [cuboctahedron]", "Au2": "6 Zn (1 at 2.69, 2 at 2.71 and 3 at 2.79 Å) and 6 Au (2 at 2.85, 2 at 2.86 and 2 at 2.94 Å) [cuboctahedron]", "Zn1": "1 Mn at 2.68 Å, 5 Au (2 at 2.71, 2 at 2.74 and 1 at 2.79 Å) and 6 Zn (2 at 2.77 and 4 at 2.94 Å) [anticuboctahedron]", "Zn2": "4 Au (1 at 2.69, 1 at 2.76 and 2 at 2.79 Å), 2 Mn at 2.72 Å and 6 Zn (2 at 2.77 and 4 at 2.94 Å) [anticuboctahedron]"}, "lowest_mixture_of_other_formulas": [{"formula": "Au2Zn3", "space_group": "Cmcm", "share_of_atoms": 0.417, "formation_energy_eV_per_atom": -0.211, "structure_is_from": "Alexandria"}, {"formula": "AuZn3", "space_group": "Pm-3n", "share_of_atoms": 0.333, "formation_energy_eV_per_atom": -0.18, "structure_is_from": "the Materials Project"}, {"formula": "MnAu", "space_group": "P4/mmm", "share_of_atoms": 0.25, "formation_energy_eV_per_atom": -0.345, "structure_is_from": "the Materials Project"}], "energy_above_that_mixture_meV_per_atom": 76}, "structure": {"cell": {"a": 18.041, "b": 2.945, "c": 4.881, "beta": 105.67}, "sites": [["Mn", "2a", 0, 0, 0], ["Au", "2d", 0, 0.5, 0.5], ["Au", "4i", 0.2549, 0, 0.2539], ["Zn", "4i", 0.1237, 0, 0.4518], ["Zn", "4i", 0.3751, 0, 0.0265]], "relaxed_in": "r²SCAN", "before_relaxation": {"source": "a calculated one from the Alexandria database", "space_group": "C2/m", "cell": {"a": 18.1, "b": 2.974, "c": 4.952, "beta": 104.93}, "sites": [["Mn", "2a", 0, 0, 0], ["Au", "2d", 0, 0.5, 0.5], ["Au", "4i", 0.2539, 0, 0.2523], ["Zn", "4i", 0.1233, 0, 0.4506], ["Zn", "4i", 0.3772, 0, 0.0277]]}}, "notes_on_the_results": {"notes": ["Its electrons could fill whole bands, but these overlap the next by at least 1.42 eV."]}, "run_times": {"relaxation_and_ground_state": ["The learned potential PET-OMat, first guess at the structure, which DFT may not use (8 atoms): 11 s on 4 vCPUs (AMD EPYC).", "Our DFT code, r²SCAN single point (8 atoms, 80 k-points, spin-polarised): 20 s on 4 vCPUs (Intel Xeon).", "Our DFT code, r²SCAN single point, 17 runs (spin-polarised): from 8 s (8 atoms, 405 k-points, light settings) to 2.5 min (32 atoms, 160 k-points, light settings) on 16 vCPUs, summing to 10 min.", "Our DFT code, r²SCAN relaxation, 4 runs (spin-polarised): from 25 s (8 atoms, 360 k-points, 7 steps) to 1.9 min (16 atoms, 400 k-points, 4 steps) on 16 vCPUs (Intel Xeon), summing to 3.9 min.", "Our DFT code, r²SCAN single point with band energies (16 atoms, 400 k-points, bands at 466 k-points, spin-polarised): 2.2 min on 16 vCPUs (Intel Xeon).", "Our DFT code, r²SCAN single point with density of states (16 atoms, 90 k-points, 720-point k-mesh for the density of states, spin-polarised): 45 s on 16 vCPUs (Intel Xeon).", "Our DFT code, r²SCAN+SOC single point with density of states (16 atoms, 90 k-points, 720-point k-mesh for the density of states): 4.6 min on 16 vCPUs (Intel Xeon).", "Together these used 5.9 vCPU-hours."]}}